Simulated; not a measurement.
{"formula": "InF3", "space_group": "Pnma", "property": "Bader charges", "method": {"name": "r²SCAN, with Bader's analysis of the density", "program": "our DFT code", "known_error": "In our tests on over 100 crystals, our DFT code's and VASP's mean charges of an element differed by 0.01 e in the median, and by about 0.3 e at most, in perchlorates, where our DFT code's match a calculation with all the electrons."}, "notes": ["A Bader charge is not an oxidation state: in a salt it's usually smaller, and in an alloy it also counts how the atoms share the space.", "Our own script averages the atoms' charges, and gives any maximum of the density on a bond between two like atoms of a non-metal or metalloid to those atoms.", "The remaining notes are on the crystal's structure and ground state.", "The gap of a halide in r²SCAN is typically 25 to 35% too narrow, by our tests."], "structure": {"cell": {"a": 5.738, "b": 7.929, "c": 5.443}, "sites": [["In", "4a", 0, 0, 0], ["F", "4c", 0.025, 0.25, 0.1111], ["F", "8d", 0.1962, 0.0551, 0.69]], "relaxed_in": "r²SCAN", "starting_structure": "a calculated one from the Alexandria database"}, "values": {"mean_charges_e": {"In": 2.25, "F": -0.75}, "mean_basin_volumes_Å3": {"In": 11.1, "F": 16.3}}, "ground_state": {"method": "r²SCAN", "program": "our DFT code", "energy_above_hull_meV_per_atom": 0, "magnetic_order": "none"}, "notes_on_the_results": {"notes": ["The basins leave out 3% of the cell, where the density is under 0.001 electrons per bohr³."]}, "run_times": {"this_property": ["Our DFT code, r²SCAN single point with Bader charges (16 atoms, 150 k-points): 18 s on 4 vCPUs (AMD EPYC)."]}}